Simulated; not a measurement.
{"formula": "Eu2Mo4O15", "space_group": "P-1", "property": "magnetic ordering temperature, exchange couplings and magnons", "method": {"name": "r²SCAN+U (U = 5.4 eV on Eu) linear response, with a classical Monte Carlo", "program": "The DFT code and UppASD 6.0.2", "known_error": "Our tests had too few crystals with such spins to give its error."}, "notes": ["These values belong to the calculated collinear order, which may well not be the real one, and another order would have others.", "The spins are turned slightly, with all the electrons free to relax, and the energy is mapped on E = −Σ J e·e over pairs of unit vectors, so a positive J favours parallel spins.", "The response is on a k-mesh of 27 points, with 642 empty bands and a smearing of 0.05 eV.", "The Curie–Weiss temperature is much rougher than an ordering temperature, and can have the wrong sign where couplings compete.", "With the same couplings, quantum spins S would have mean-field and Curie–Weiss temperatures (S + 1)/S times as large as these classical ones.", "The model leaves out the spins' dipolar energy, which matters where they order at a few kelvin.", "With a U the couplings and magnons may still be too strong. Classical spins order too low, which can hide that in the temperature.", "An element's sites are numbered as they come in the structure.", "The remaining notes are on the crystal's structure and ground state.", "r²SCAN puts Eu's filled 4f levels too high, which narrows the gap of a compound of divalent Eu or closes it, and its volume can be 5% too small. It also binds trivalent Eu too weakly, by about 0.6 eV for each Eu atom beyond its usual error, in our test against measurement.", "Beside the open 4f shell of trivalent Ce, Eu or Yb, the gap in r²SCAN usually opens at the 4f levels, and was 4 to 8 times too narrow in our tests on five oxides.", "r²SCAN can choose the wrong magnetic order, or give one to a crystal that really has none."], "caution": "Some of these results are doubtful; see the notes after them.", "values": {"curie_temperature_K": null}, "structure": {"cell": {"a": 9.366, "b": 10.968, "c": 11.5, "alpha": 104.55, "beta": 109.22, "gamma": 108.76}, "sites": [["Eu", "2i", 0.2136, 0.5561, 0.5888], ["Eu", "2i", 0.2354, 0.7236, 0.1765], ["Eu", "2i", 0.3345, 0.1596, 0.7984], ["Mo", "2i", 0.0689, 0.3699, 0.2023], ["Mo", "2i", 0.0847, 0.8113, 0.4481], ["Mo", "2i", 0.0888, 0.0331, 0.1819], ["Mo", "2i", 0.2668, 0.4836, 0.919], ["Mo", "2i", 0.4148, 0.2771, 0.5181], ["Mo", "2i", 0.4767, 0.0645, 0.1337], ["O", "1a", 0, 0, 0], ["O", "2i", 0.033, 0.4393, 0.3414], ["O", "2i", 0.0335, 0.6622, 0.4919], ["O", "2i", 0.0534, 0.4214, 0.8852], ["O", "2i", 0.0939, 0.0024, 0.8002], ["O", "2i", 0.1036, 0.2003, 0.6661], ["O", "2i", 0.1095, 0.8803, 0.1681], ["O", "2i", 0.1165, 0.7125, 0.9483], ["O", "2i", 0.149, 0.2456, 0.2255], ["O", "2i", 0.1885, 0.9664, 0.5926], ["O", "2i", 0.2215, 0.508, 0.1959], ["O", "2i", 0.2243, 0.8054, 0.3772], ["O", "2i", 0.2455, 0.1188, 0.3801], ["O", "2i", 0.2907, 0.5184, 0.7836], ["O", "2i", 0.3258, 0.1088, 0.1652], ["O", "2i", 0.3365, 0.3573, 0.9457], ["O", "2i", 0.3336, 0.7879, 0.7529], ["O", "2i", 0.341, 0.4034, 0.5483], ["O", "2i", 0.3817, 0.6457, 0.0646], ["O", "2i", 0.4151, 0.0587, 0.9605], ["O", "2i", 0.4168, 0.6644, 0.5213], ["O", "2i", 0.4551, 0.9266, 0.1979], ["O", "2i", 0.474, 0.235, 0.6601]], "relaxed_in": "r²SCAN", "starting_structure": "a measured one from the Crystallography Open Database"}, "ground_state": {"method": "r²SCAN", "program": "dft", "energy_above_hull_meV_per_atom": 2, "magnetic_order": "ferromagnetic", "kind_of_order_is_decided_in_this_method": false}, "notes_on_the_results": {"notes": ["None of the figures below is given as a value, since its Eu has the moment of the trivalent ion, whose real orbital moment cancels its spin, so that the real crystal may lack the model's spins on Eu.", "In this calculation it is an insulator. Its spins are Eu1 6.00, Eu2 6.00 and Eu3 6.00 μB, with what they induce around them.", "The chief couplings in meV, each with the first atom's number of such neighbours: Eu1–Eu1 +0.22 (1 at 3.45 Å), +0.02 (1 at 6.68 Å); Eu2–Eu3 −0.09 (1 at 3.70 Å), +0.01 (1 at 7.27 Å); Eu2–Eu2 +0.06 (1 at 4.93 Å); Eu1–Eu3 +0.01 (1 at 5.71 Å); Eu1–Eu2 +0.02 (1 at 6.14 Å).", "All of one atom's couplings add up to: Eu1 +0.31, Eu2 0.00, Eu3 −0.06 meV. The model fades them out between 7 and 14 Å, and each sum is of the faded ones, though the chief couplings are given whole.", "Cooled in UppASD, the model ends in a spiral with a period of about 5.5 Å, 0.06 meV per spin below this order. That gain is 56.5% of the cooled state's energy. In that state the Eu2–Eu3 pairs at 3.70 Å that are parallel in this order have a mean cosine of −1.00, and the Eu1–Eu1 pairs at 6.68 Å that are parallel in this order have a mean cosine of −0.88.", "In a classical Monte Carlo (UppASD) the cooled state orders at 0.21 K, against 0.97 K in mean field. That state isn't the collinear order that was calculated. Couplings from small turns may not hold so far from the calculated order, so they suggest only that turning some spins would lower it. The Curie–Weiss temperature is +0.33 K for these classical spins.", "In our tests this response put near neighbours' couplings up to about 4 meV too far in favour of the order that it started from. With couplings as weak as these, that can decide whether the order is stable, and raise its temperature and its magnons' energies and speeds.", "The remaining notes are on the crystal's structure and ground state.", "Its Eu has a moment of about 6 μB, which marks it as trivalent, or nearly so. The real trivalent ion has no moment in its ground state, since its orbital moment, which is left out here, cancels its spin. r²SCAN also puts its one empty majority-spin 4f level at or just above the Fermi level, which closes any real gap or makes it far too narrow.", "The magnetic order is undecided, since the lowest states are too close to rank with confidence."]}, "run_times": {"this_property": ["r²SCAN+U single point (63 atoms, 3×3×3 k-mesh, spin-polarised, light settings): 1.7 min on 16 vCPUs (Intel Xeon).", "r²SCAN+U single point with exchange couplings (63 atoms, 3×3×3 k-mesh, spin-polarised): 76 min on 32 vCPUs (Intel Xeon).", "UppASD, classical Heisenberg Monte Carlo temperature scan with the model's ground state (6 spins and 218 couplings per cell, supercells of some thousands of spins): 34 s on 16 vCPUs (AMD EPYC).", "Together these used 41 vCPU-hours."]}}